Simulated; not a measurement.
{"reaction": "AlCl2(OPh) → AlCl2 + OPh", "what": "Loss of OPh from dichloro(phenoxo)aluminium as a radical, in the gas", "ligands": {"OPh": "phenoxo"}, "about": "Each species is calculated as one uncharged molecule in vacuum, in its lowest form found, whatever its form in a real solid, liquid or vapour. Molecules are chosen to fill series, and some have never been made.", "series": ["Loss of OPh from MCl2(OPh) as a radical, in the gas", "Loss of X from AlCl2X as a radical, in the gas"], "method": {"program": "The DFT code, in Gaussian basis sets, with all electrons and scalar relativity (X2C).", "structures": "Shapes, conformers and spins were searched with the learned potential OrbMol-v2. The lowest few of each spin were then relaxed in PBE0-D3(BJ), which also gave the harmonic vibrations. That used x2c-TZVPPall on C and H, and the energies' basis on other atoms.", "energies": "Single points on those structures, each with a search for lower electronic states, in x2c-TZVPPall (quadruple zeta from K on) with added diffuse functions, and with no counterpoise correction. Open shells are unrestricted, and so is a singlet where that lowers it. Each species has the spin that is lowest in ωB97M-V, which is the main method. ωB97M(2) is a double hybrid.", "CCSD(T)": "On restricted Hartree–Fock orbitals, in x2c-TZVPPall, plus MP2's change on going to x2c-QZVPPall with added diffuse functions. Hf to Hg instead have cc-pwCVTZ-PP and cc-pwCVQZ-PP, with core potentials. The valence is correlated, with any shells just under it, and the rest is frozen. It isn't extrapolated to a complete basis.", "thermal_terms": "An ideal gas at 1 bar, of rigid rotors with PBE0-D3(BJ)'s unscaled harmonic vibrations. The entropy of modes under about 100 cm⁻¹ is damped by Grimme's formula. Only one conformer counts, so entropies and free energies of floppy molecules are rough. All the methods share these terms, and the spin–orbit shift.", "charges_and_bond_orders": "Intrinsic charges and spin populations come from the DFT code's own form of intrinsic atomic orbitals, and bond orders are Wiberg–Mayer indices in similar orbitals.", "spin_orbit_coupling": "Only degenerate radicals' first-order lowering is counted, from their PBE0 orbitals, or for a free atom from the DFT code's built-in PBE atom."}, "check_against_measurements": "This reaction counts as unchecked, as the check had too few cases like it. On 36 measured main-group bond enthalpies (nearly all to H, halogens or alkyls, and none of them to Ga or In), ωB97M-V is off by a mean of 10 kJ/mol (3.1%), and passes the marks that were set beforehand.", "check_of_the_search": "Of 139 random reactions that were searched again, with 2.5 times the effort and other random starts, 0 of 263 species and 2 of 32 saddles came out over 4 kJ/mol lower. The largest fall in a barrier was 41 kJ/mol (13%). The reaction enthalpies moved by a mean of 0.1 kJ/mol (0.04%). That leaves out 1 whose repeat hadn't ended.", "products_less_reactants": {"enthalpy_at_298_K_kJ_per_mol": {"ωB97M-V": 404.4, "PBE0-D3(BJ)": 378.1, "r²SCAN-D4": 374.0, "ωB97M(2)": 401.6, "CCSD(T)": 404.5}, "agreement": "The 5 values agree on its sign. They span 30 kJ/mol, or 8% of ωB97M-V's.", "its_parts_kJ_per_mol": {"ωB97M-V electronic energy": 415.2, "spin–orbit shift": 0.0, "PBE0-D3(BJ) zero-point energy": -10.9, "heating to 298 K": 0.2}, "PBE0-D3(BJ)_entropy_at_298_K_J_per_mol_K": 168, "ωB97M-V_Gibbs_energy_at_1_bar_kJ_per_mol": {"298 K": 354, "500 K": 318, "700 K": 281}, "D3(BJ)_dispersion's_part_of_PBE0's_value_kJ_per_mol": 9.1}, "the_broken_bond_in_PBE0-D3(BJ)": {"ligand": "OPh", "distances_Å": {"Al–O": 1.668}, "bond_order": 0.76, "relaxed_force_constant_N_per_m": 422, "ligand's_intrinsic_charge_e": -0.5, "ligand's_Bader_charge_e": -0.84, "electronic_energy_to_part_the_unrelaxed_fragments_kJ_per_mol": 415, "their_relaxation_afterwards_kJ_per_mol": {"the rest": -1, "the ligand": -27}}, "ceilings_on_the_rate": {"method": "A rough ceiling, as no path was searched: the equilibrium constant, times the rate at which the two products would rejoin if every collision of hard spheres 5 Å across did so, and at most kT/h. A barrier to rejoining, a change of spin or the need to line up makes the real rate lower, perhaps by powers of ten. It's the forward rate alone, in the high-pressure limit, so a small molecule at a reactor's pressure can be far slower, and a surface far faster. The rates aren't checked against measurements, and an error of 10 kJ/mol changes one 8-fold at 300 °C. The methods share their entropies, whose error can be tenfold too, and isn't in the spread.", "200 °C": {"log10_of_the_rate_per_s": {"ωB97M-V": -25.9, "PBE0-D3(BJ)": -23.0, "r²SCAN-D4": -22.5, "ωB97M(2)": -25.6, "CCSD(T)": -25.9}, "spread_across_methods_in_powers_of_ten": 3.4, "in_ωB97M-V": {"set_by": "the products' parting", "ΔH_kJ_per_mol": 403, "log10_of_the_prefactor_of_exp(−ΔH/RT)_per_s": 18.6}}, "300 °C": {"log10_of_the_rate_per_s": {"ωB97M-V": -18.0, "PBE0-D3(BJ)": -15.6, "r²SCAN-D4": -15.3, "ωB97M(2)": -17.8, "CCSD(T)": -18.0}, "spread_across_methods_in_powers_of_ten": 2.8, "in_ωB97M-V": {"set_by": "the products' parting", "ΔH_kJ_per_mol": 402, "log10_of_the_prefactor_of_exp(−ΔH/RT)_per_s": 18.6}}, "400 °C": {"log10_of_the_rate_per_s": {"ωB97M-V": -12.5, "PBE0-D3(BJ)": -10.5, "r²SCAN-D4": -10.2, "ωB97M(2)": -12.3, "CCSD(T)": -12.5}, "spread_across_methods_in_powers_of_ten": 2.4, "in_ωB97M-V": {"set_by": "the products' parting", "ΔH_kJ_per_mol": 400, "log10_of_the_prefactor_of_exp(−ΔH/RT)_per_s": 18.5}}}, "species": [{"species": "AlCl2(OPh)", "name": "dichloro(phenoxo)aluminium", "formula": "C6H5AlCl2O", "spin": "singlet", "starts_relaxed": {"by the learned potential": 32, "by DFT, until clearly higher": 3}, "in_PBE0-D3(BJ)": {"bonds_to_the_centre": [{"ligand": "Cl", "count": 2, "distances_Å": {"Al–Cl": 2.067}, "bond_order": 0.98, "relaxed_force_constant_N_per_m": 284, "ligand's_intrinsic_charge_e": -0.35}, {"ligand": "OPh", "count": 1, "distances_Å": {"Al–O": 1.668}, "bond_order": 0.76, "relaxed_force_constant_N_per_m": 422, "ligand's_intrinsic_charge_e": -0.5}], "angles_degrees": {"Cl–Al–Cl": [120], "Cl–Al–O": [117, 123]}, "centre's_charge_e": {"intrinsic": 1.21, "Bader": 2.45}, "dipole_moment_D": 0.98, "highest_filled_level_eV": -6.83, "orbital_gap_eV": 5.58, "zero_point_energy_kJ_per_mol": 259.2, "entropy_at_298_K_J_per_mol_K": 431, "strongest_harmonic_infrared_bands_[cm⁻¹,km/mol]": [[623, 184], [985, 169], [1334, 440], [1543, 218], [1667, 108]], "atoms_Å": "Al 0.000 0.000 0.000; Cl 1.736 -1.095 -0.252; Cl -0.420 0.844 1.848; C -3.045 1.339 -0.885; C -4.226 1.874 -1.376; C -4.540 1.777 -2.722; C -3.660 1.136 -3.581; C -2.477 0.597 -3.104; C -2.167 0.700 -1.753; O -1.004 0.160 -1.322; H -2.800 1.417 0.167; H -4.905 2.372 -0.694; H -5.464 2.197 -3.100; H -3.894 1.053 -4.636; H -1.780 0.094 -3.762"}}, {"species": "AlCl2", "name": "aluminium dichloride", "formula": "AlCl2", "spin": "doublet", "⟨S²⟩_in_ωB97M-V": 0.751, "starts_relaxed": {"by the learned potential": 8, "by DFT, until clearly higher": 3}, "in_PBE0-D3(BJ)": {"bonds_to_the_centre": [{"ligand": "Cl", "count": 2, "distances_Å": {"Al–Cl": 2.101}, "bond_order": 1.0, "relaxed_force_constant_N_per_m": 241, "ligand's_intrinsic_charge_e": -0.36}], "angles_degrees": {"Cl–Al–Cl": [119]}, "centre's_charge_e": {"intrinsic": 0.72, "Bader": 1.63}, "centre's_intrinsic_spin_population": 0.83, "dipole_moment_D": 1.49, "highest_filled_level_eV": -6.72, "orbital_gap_eV": 3.38, "zero_point_energy_kJ_per_mol": 7.0, "entropy_at_298_K_J_per_mol_K": 290, "strongest_harmonic_infrared_bands_[cm⁻¹,km/mol]": [[144, 7], [456, 46], [571, 169]], "atoms_Å": "Al 0.000 0.000 0.000; Cl 0.997 0.455 -1.792; Cl 0.917 -1.303 1.369"}}, {"species": "OPh", "name": "phenoxyl radical", "formula": "C6H5O", "smiles": "[O]c1ccccc1", "spin": "doublet", "⟨S²⟩_in_ωB97M-V": 0.799}], "run_times": ["search over shapes, conformers and spins, with the learned potential OrbMol-v2, 3 runs (3 to 15 atoms): 9 to 61 s each on 4 vCPUs (AMD EPYC).", "PBE0-D3(BJ) relaxations and vibrations, in the DFT code (15 atoms): 232 s on 8 vCPUs (AMD EPYC).", "single points in four functionals, with PBE0's charges and bond orders, in the DFT code (15 atoms): 115 s on 8 vCPUs (AMD EPYC).", "PBE0-D3(BJ) relaxations and vibrations, in the DFT code, 2 runs (3 to 12 atoms): 31 to 124 s each on 4 vCPUs (AMD EPYC).", "single points in four functionals, with PBE0's charges and bond orders, in the DFT code, 2 runs (3 to 12 atoms): 10 to 112 s each on 4 vCPUs (AMD EPYC).", "CCSD(T) in a triple-zeta basis, and MP2 in a quadruple-zeta one, in the DFT code, 2 runs (12 to 15 atoms): 214 to 365 s each on 16 vCPUs (AMD EPYC).", "CCSD(T) in a triple-zeta basis, and MP2 in a quadruple-zeta one, in the DFT code (3 atoms): 8 s on 4 vCPUs (AMD EPYC).", "PBE0-D3(BJ) single points of the two unrelaxed fragments, in the DFT code (12 atoms): 11 s on 4 vCPUs (AMD EPYC)."]}